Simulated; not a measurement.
{"material": "amorphous Sc₀.₉Al₀.₁O₁.₅ on Ge", "family": "amorphous insulators on silicon, germanium and other cubic channels", "design": {"channel": "Ge", "host": "Sc", "guest": "Al", "share": 0.1, "nitrogen": 0}, "what": "one periodic stack of amorphous Sc₀.₉Al₀.₁O₁.₅ and Ge(001), with two interfaces", "formula": "Al5Sc47Ge88O94", "method": "A stack is periodic, with two abrupt interfaces on Ge(001), and has no native oxide, interlayer, hydrogen or fixed charge. The insulator has just enough extra anions to take the electrons of the faces' cut bonds. The insulator was melted and quenched between the faces by the learned potential PET-MAD, with every mass set to 25 u, under restraints that keep the channel whole, its back bonds free of anions, the anions apart and the film unpolarised. Then r²SCAN relaxed it for up to about eight steps at one k-point, with the channel's inner planes held, and lined up the two sides by the potentials at their atoms. The insulator's edges are medians over 6 cells of the glass alone, which PET-MAD quenched and r²SCAN relaxed. They are from PBE0 with 1/ε∞ of exact exchange, in one snapshot of PET-MAD's zero-point and 300 K vibrations. The channel's edges are HSE06's at r²SCAN's lattice, with the valence edge raised as spin–orbit coupling raises r²SCAN's. The code is our DFT code, but for the channel's lattice and spin–orbit shift and the glass's ε∞, which are VASP's.", "check_against_measurements": {"summary": "This method failed its check, against internal photoemission from one group on 12 channels and photoemission from seven groups on silicon. Between channels, a change in the insulator's conduction edge over the channel's valence edge was 0.68 eV off (root mean square), where 0.5 was allowed and predicting no change gives 0.70. A change of insulator was 0.69 eV off for electrons, against 0.64, and 0.87 for holes, against 0.92. Without silica, both were about twice as far off as predicting no change. Against internal photoemission, the conduction edges of insulators other than silica lay 0.5 eV too low on silicon, on average, and 0.5 eV too high on germanium. Barriers for holes were 0.7 eV too high on average, and Al₂O₃'s and HfO₂'s on silicon 0.9 to 2.3 eV too high. Nine of the alloy channels weren't compared, SiGe among them. The channel's gap, which the barrier for electrons subtracts, is unchecked, as are the density, the permittivity and the bonds.", "properties": {}}, "caveats": ["The potential feels no long-range field, and it sets where the ions near the interface end up, and so the interface's dipole. Melting eight pairs again in r²SCAN moved their mean barriers by up to 0.7 eV, and the standard errors leave that out.", "A stack has a gap if r²SCAN gives it over 0.3 eV at its one k-point. The others are averaged in, and the mean is unsound if they are the majority.", "By our own rule, a cell is partly crystallised if its cations' strongest Bragg peak is over half a perfect crystal's. Glassy ones have 0.15 to 0.4 of it, and some lie between.", "The hybrid's gaps of these glasses can miss those of real films by about 2 eV either way. Silica's is 9.9 eV against a measured 8.9 (Afanas'ev and Stesmans, 2000)."], "this_stack": {"electron_barrier_ev": 2.701, "hole_barrier_ev": 2.641, "r2scan_gap_at_one_k_point_ev": 0.73}, "mean_of_all_stacks": {"electron_barrier_ev": 2.699, "hole_barrier_ev": 2.643, "percent_with_a_gap": 100.0}, "partly_crystallised": false, "strongest_bragg_peak_of_the_cations": 0.291, "mean_atom_of_the_channel_faces": {"bonds_to_insulator_anions": 2.062, "bonds_to_insulator_cations": 0.0, "bonds_along_the_face": 0.0, "share_with_under_four_bonds": 0.0}, "largest_force_left_ev_angstrom": 0.187, "quench_ps": 14.1, "structure_from_learned_potential": {"lattice_angstrom": [[11.361, 0.0, 0.0], [0.0, 11.361, 0.0], [0.0, 0.0, 32.027]], "sites_fractional": [["Ge", 0.9912, 0.9675, 0.437], ["Ge", 0.2493, 0.294, 0.4692], ["Ge", 0.973, 0.4913, 0.446], ["Ge", 0.2737, 0.7589, 0.4376], ["Ge", 0.4737, 0.9743, 0.4473], ["Ge", 0.7633, 0.2854, 0.444], ["Ge", 0.4865, 0.468, 0.4428], ["Ge", 0.7679, 0.7739, 0.4438], ["Ge", 0.127, 0.3725, 0.4063], ["Ge", 0.3568, 0.1346, 0.4087], ["Ge", 0.1272, 0.8634, 0.3929], ["Ge", 0.385, 0.6161, 0.3982], ["Ge", 0.6198, 0.3672, 0.3948], ["Ge", 0.8763, 0.1285, 0.4039], ["Ge", 0.6207, 0.8768, 0.4006], ["Ge", 0.8672, 0.6253, 0.3993], ["Ge", 0.0024, 0.2502, 0.358], ["Ge", 0.254, 0.0039, 0.3563], ["Ge", 0.9951, 0.741, 0.3533], ["Ge", 0.2474, 0.4968, 0.357], ["Ge", 0.4909, 0.2363, 0.3562], ["Ge", 0.7487, 0.0044, 0.3572], ["Ge", 0.5038, 0.7487, 0.3549], ["Ge", 0.7457, 0.4997, 0.3546], ["Ge", 0.125, 0.125, 0.3104], ["Ge", 0.375, 0.375, 0.3104], ["Ge", 0.125, 0.625, 0.3104], ["Ge", 0.375, 0.875, 0.3104], ["Ge", 0.625, 0.125, 0.3104], ["Ge", 0.875, 0.375, 0.3104], ["Ge", 0.625, 0.625, 0.3104], ["Ge", 0.875, 0.875, 0.3104], ["Ge", 0.0, 0.0, 0.266], ["Ge", 0.25, 0.25, 0.266], ["Ge", 0.0, 0.5, 0.266], ["Ge", 0.25, 0.75, 0.266], ["Ge", 0.5, 0.0, 0.266], ["Ge", 0.75, 0.25, 0.266], ["Ge", 0.5, 0.5, 0.266], ["Ge", 0.75, 0.75, 0.266], ["Ge", 0.125, 0.375, 0.2217], ["Ge", 0.375, 0.125, 0.2217], ["Ge", 0.125, 0.875, 0.2217], ["Ge", 0.375, 0.625, 0.2217], ["Ge", 0.625, 0.375, 0.2217], ["Ge", 0.875, 0.125, 0.2217], ["Ge", 0.625, 0.875, 0.2217], ["Ge", 0.875, 0.625, 0.2217], ["Ge", 0.0, 0.25, 0.1774], ["Ge", 0.25, 0.0, 0.1774], ["Ge", 0.0, 0.75, 0.1774], ["Ge", 0.25, 0.5, 0.1774], ["Ge", 0.5, 0.25, 0.1774], ["Ge", 0.75, 0.0, 0.1774], ["Ge", 0.5, 0.75, 0.1774], ["Ge", 0.75, 0.5, 0.1774], ["Ge", 0.125, 0.125, 0.133], ["Ge", 0.375, 0.375, 0.133], ["Ge", 0.125, 0.625, 0.133], ["Ge", 0.375, 0.875, 0.133], ["Ge", 0.625, 0.125, 0.133], ["Ge", 0.875, 0.375, 0.133], ["Ge", 0.625, 0.625, 0.133], ["Ge", 0.875, 0.875, 0.133], ["Ge", 0.0056, 0.9953, 0.0881], ["Ge", 0.2582, 0.2496, 0.0866], ["Ge", 0.0005, 0.5021, 0.0847], ["Ge", 0.25, 0.7542, 0.0879], ["Ge", 0.5003, 0.9975, 0.0867], ["Ge", 0.7576, 0.2513, 0.0898], ["Ge", 0.5027, 0.4977, 0.0875], ["Ge", 0.756, 0.7479, 0.0861], ["Ge", 0.1434, 0.3847, 0.0427], ["Ge", 0.3851, 0.126, 0.0393], ["Ge", 0.1326, 0.8799, 0.0398], ["Ge", 0.3787, 0.6314, 0.0461], ["Ge", 0.6468, 0.3842, 0.0446], ["Ge", 0.8901, 0.1322, 0.0477], ["Ge", 0.6319, 0.8767, 0.0427], ["Ge", 0.8835, 0.6338, 0.0359], ["Ge", 0.0262, 0.2471, 0.0032], ["Ge", 0.2339, 0.028, 0.993], ["Ge", 0.0419, 0.7378, 0.99], ["Ge", 0.2575, 0.5223, 0.9962], ["Ge", 0.5601, 0.2234, 0.0049], ["Ge", 0.7651, 0.0098, 0.0053], ["Ge", 0.511, 0.7403, 0.9998], ["Ge", 0.7304, 0.5319, 0.9916], ["O", 0.2427, 0.6843, 0.4851], ["O", 0.4188, 0.248, 0.808], ["O", 0.5981, 0.6176, 0.9795], ["O", 0.7642, 0.0401, 0.8951], ["O", 0.9559, 0.8614, 0.8424], ["Sc", 0.3743, 0.9109, 0.7345], ["O", 0.2564, 0.1723, 0.5068], ["O", 0.4722, 0.4775, 0.568], ["O", 0.7859, 0.9601, 0.7319], ["O", 0.5529, 0.9918, 0.4956], ["O", 0.5433, 0.8456, 0.7301], ["Sc", 0.5725, 0.1745, 0.6197], ["O", 0.7316, 0.9633, 0.8154], ["Sc", 0.999, 0.298, 0.6713], ["O", 0.7159, 0.7343, 0.4934], ["O", 0.6426, 0.3795, 0.7168], ["Sc", 0.1156, 0.9559, 0.8377], ["O", 0.9154, 0.2205, 0.7206], ["O", 0.0304, 0.1309, 0.5451], ["Sc", 0.416, 0.0934, 0.845], ["O", 0.5467, 0.5452, 0.8015], ["O", 0.197, 0.6878, 0.5637], ["O", 0.1383, 0.673, 0.6609], ["Sc", 0.3494, 0.8564, 0.9014], ["Sc", 0.4653, 0.5961, 0.9189], ["O", 0.3463, 0.8409, 0.677], ["Sc", 0.7557, 0.961, 0.6711], ["O", 0.8819, 0.8742, 0.4588], ["O", 0.269, 0.9926, 0.9409], ["O", 0.951, 0.33, 0.9667], ["O", 0.3466, 0.7609, 0.7729], ["O", 0.8621, 0.9393, 0.9723], ["Sc", 0.4601, 0.1791, 0.7536], ["Sc", 0.8931, 0.9486, 0.7861], ["O", 0.2225, 0.8308, 0.8564], ["Al", 0.0675, 0.5669, 0.694], ["Sc", 0.4877, 0.4388, 0.6888], ["Sc", 0.5132, 0.695, 0.7661], ["O", 0.4641, 0.8177, 0.5587], ["O", 0.4533, 0.0177, 0.7845], ["O", 0.3485, 0.6715, 0.882], ["Sc", 0.4509, 0.8725, 0.6246], ["Sc", 0.3013, 0.8071, 0.5342], ["O", 0.5098, 0.2158, 0.5542], ["O", 0.7444, 0.9835, 0.5472], ["O", 0.153, 0.626, 0.9723], ["O", 0.267, 0.2746, 0.8931], ["O", 0.1881, 0.46, 0.5768], ["Sc", 0.6445, 0.1191, 0.5269], ["Al", 0.7766, 0.6322, 0.898], ["O", 0.3629, 0.0881, 0.7091], ["Sc", 0.0984, 0.5912, 0.6084], ["O", 0.3801, 0.3304, 0.7239], ["O", 0.0758, 0.0013, 0.7777], ["Sc", 0.7395, 0.2278, 0.7111], ["Sc", 0.933, 0.4029, 0.912], ["O", 0.772, 0.7914, 0.8991], ["O", 0.5803, 0.5041, 0.484], ["O", 0.1825, 0.5422, 0.7285], ["Sc", 0.2284, 0.3961, 0.7547], ["O", 0.8597, 0.3951, 0.4661], ["O", 0.153, 0.2615, 0.7047], ["O", 0.642, 0.5509, 0.6519], ["O", 0.9668, 0.2324, 0.6129], ["O", 0.9061, 0.7698, 0.7686], ["Sc", 0.6304, 0.9715, 0.7668], ["O", 0.5983, 0.7711, 0.8166], ["Sc", 0.8829, 0.0832, 0.5805], ["Sc", 0.8385, 0.7794, 0.6116], ["O", 0.8043, 0.7708, 0.673], ["Sc", 0.6559, 0.8914, 0.8646], ["Sc", 0.7557, 0.4978, 0.6955], ["Sc", 0.9012, 0.9066, 0.9124], ["Sc", 0.1642, 0.3692, 0.8542], ["Al", 0.1456, 0.061, 0.5185], ["O", 0.6811, 0.2538, 0.4902], ["O", 0.0214, 0.0339, 0.8897], ["O", 0.094, 0.9874, 0.4764], ["Al", 0.8392, 0.7145, 0.7245], ["O", 0.0497, 0.4604, 0.6536], ["O", 0.6643, 0.1154, 0.9801], ["O", 0.1305, 0.1471, 0.9755], ["O", 0.4677, 0.4453, 0.8826], ["O", 0.5129, 0.1886, 0.8862], ["O", 0.2458, 0.0667, 0.8569], ["Sc", 0.9364, 0.6934, 0.8251], ["O", 0.9952, 0.573, 0.4943], ["O", 0.0326, 0.264, 0.8795], ["O", 0.3906, 0.3696, 0.4736], ["O", 0.121, 0.3086, 0.7934], ["O", 0.1013, 0.636, 0.835], ["O", 0.4489, 0.0513, 0.6101], ["O", 0.6283, 0.1441, 0.749], ["Sc", 0.8948, 0.1539, 0.8657], ["Sc", 0.0888, 0.303, 0.5658], ["Sc", 0.8233, 0.3479, 0.5996], ["O", 0.1089, 0.4665, 0.9015], ["O", 0.2481, 0.9751, 0.5482], ["O", 0.4656, 0.6085, 0.7118], ["Sc", 0.1638, 0.5575, 0.5195], ["O", 0.9403, 0.6568, 0.5858], ["O", 0.341, 0.4927, 0.6527], ["Sc", 0.3449, 0.4025, 0.6017], ["O", 0.7969, 0.2844, 0.8927], ["O", 0.2548, 0.2369, 0.6001], ["O", 0.7369, 0.2011, 0.5798], ["O", 0.4703, 0.6937, 0.633], ["Sc", 0.1592, 0.138, 0.9065], ["O", 0.613, 0.8804, 0.6469], ["O", 0.6971, 0.6498, 0.7304], ["O", 0.7855, 0.6061, 0.8384], ["O", 0.7802, 0.515, 0.94], ["O", 0.9324, 0.6022, 0.8946], ["O", 0.8757, 0.9527, 0.6216], ["O", 0.9487, 0.4221, 0.5629], ["O", 0.3557, 0.4755, 0.9567], ["O", 0.92, 0.5844, 0.7112], ["O", 0.714, 0.4673, 0.5639], ["Sc", 0.4477, 0.4155, 0.8234], ["Sc", 0.2681, 0.6804, 0.8242], ["Sc", 0.3057, 0.221, 0.6768], ["O", 0.6928, 0.1269, 0.6623], ["Sc", 0.4169, 0.3214, 0.9185], ["O", 0.5551, 0.2959, 0.9567], ["Sc", 0.5808, 0.3888, 0.5294], ["O", 0.4832, 0.9392, 0.8755], ["O", 0.1563, 0.3789, 0.5037], ["O", 0.288, 0.4765, 0.8119], ["O", 0.3677, 0.8628, 0.4664], ["O", 0.4369, 0.7668, 0.952], ["Al", 0.6356, 0.6296, 0.8347], ["Sc", 0.6368, 0.843, 0.5343], ["Sc", 0.6675, 0.1842, 0.9153], ["Sc", 0.3193, 0.6592, 0.6773], ["Sc", 0.0361, 0.1753, 0.7654], ["Sc", 0.3512, 0.1243, 0.5649], ["O", 0.702, 0.7227, 0.5777], ["O", 0.466, 0.2958, 0.6441], ["O", 0.8217, 0.3613, 0.6618], ["O", 0.6159, 0.6281, 0.8893], ["Sc", 0.0986, 0.6366, 0.9008], ["O", 0.9088, 0.1321, 0.8055], ["Sc", 0.8596, 0.561, 0.5408], ["Sc", 0.579, 0.5981, 0.5953], ["Sc", 0.6004, 0.7221, 0.6806], ["O", 0.0304, 0.7882, 0.938]]}, "structure_after_r2scan": {"lattice_angstrom": [[11.361, 0.0, 0.0], [0.0, 11.361, 0.0], [0.0, 0.0, 32.027]], "sites_fractional": [["Ge", 0.9813, 0.9715, 0.4378], ["Ge", 0.2328, 0.3118, 0.4698], ["Ge", 0.9607, 0.4978, 0.4457], ["Ge", 0.2636, 0.7676, 0.4369], ["Ge", 0.4626, 0.9826, 0.4444], ["Ge", 0.7511, 0.2912, 0.4437], ["Ge", 0.4745, 0.4757, 0.4413], ["Ge", 0.7595, 0.7747, 0.4455], ["Ge", 0.1179, 0.3806, 0.4068], ["Ge", 0.3478, 0.142, 0.407], ["Ge", 0.1193, 0.8717, 0.3929], ["Ge", 0.3756, 0.6244, 0.3979], ["Ge", 0.6103, 0.3721, 0.3943], ["Ge", 0.8687, 0.1331, 0.4051], ["Ge", 0.6137, 0.8785, 0.4016], ["Ge", 0.8594, 0.6306, 0.3988], ["Ge", 0.9995, 0.2502, 0.3581], ["Ge", 0.2541, 0.0043, 0.3552], ["Ge", 0.9941, 0.7422, 0.353], ["Ge", 0.2452, 0.4976, 0.3564], ["Ge", 0.4885, 0.2349, 0.3549], ["Ge", 0.7469, 0.0033, 0.3574], ["Ge", 0.5029, 0.749, 0.3543], ["Ge", 0.7433, 0.4992, 0.3539], ["Ge", 0.125, 0.125, 0.3104], ["Ge", 0.375, 0.375, 0.3104], ["Ge", 0.125, 0.625, 0.3104], ["Ge", 0.375, 0.875, 0.3104], ["Ge", 0.625, 0.125, 0.3104], ["Ge", 0.875, 0.375, 0.3104], ["Ge", 0.625, 0.625, 0.3104], ["Ge", 0.875, 0.875, 0.3104], ["Ge", 0.0, 0.0, 0.266], ["Ge", 0.25, 0.25, 0.266], ["Ge", 0.0, 0.5, 0.266], ["Ge", 0.25, 0.75, 0.266], ["Ge", 0.5, 0.0, 0.266], ["Ge", 0.75, 0.25, 0.266], ["Ge", 0.5, 0.5, 0.266], ["Ge", 0.75, 0.75, 0.266], ["Ge", 0.125, 0.375, 0.2217], ["Ge", 0.375, 0.125, 0.2217], ["Ge", 0.125, 0.875, 0.2217], ["Ge", 0.375, 0.625, 0.2217], ["Ge", 0.625, 0.375, 0.2217], ["Ge", 0.875, 0.125, 0.2217], ["Ge", 0.625, 0.875, 0.2217], ["Ge", 0.875, 0.625, 0.2217], ["Ge", 0.0, 0.25, 0.1774], ["Ge", 0.25, 0.0, 0.1774], ["Ge", 0.0, 0.75, 0.1774], ["Ge", 0.25, 0.5, 0.1774], ["Ge", 0.5, 0.25, 0.1774], ["Ge", 0.75, 0.0, 0.1774], ["Ge", 0.5, 0.75, 0.1774], ["Ge", 0.75, 0.5, 0.1774], ["Ge", 0.125, 0.125, 0.133], ["Ge", 0.375, 0.375, 0.133], ["Ge", 0.125, 0.625, 0.133], ["Ge", 0.375, 0.875, 0.133], ["Ge", 0.625, 0.125, 0.133], ["Ge", 0.875, 0.375, 0.133], ["Ge", 0.625, 0.625, 0.133], ["Ge", 0.875, 0.875, 0.133], ["Ge", 0.0017, 0.9961, 0.0892], ["Ge", 0.2546, 0.2509, 0.0876], ["Ge", 0.9969, 0.5031, 0.086], ["Ge", 0.2497, 0.7544, 0.0889], ["Ge", 0.4963, 0.9979, 0.0871], ["Ge", 0.7542, 0.2531, 0.0897], ["Ge", 0.5019, 0.4983, 0.0877], ["Ge", 0.7508, 0.7506, 0.0862], ["Ge", 0.133, 0.3809, 0.044], ["Ge", 0.3756, 0.1248, 0.0402], ["Ge", 0.1291, 0.8799, 0.042], ["Ge", 0.3729, 0.6281, 0.0463], ["Ge", 0.6419, 0.3835, 0.043], ["Ge", 0.8775, 0.1239, 0.048], ["Ge", 0.6213, 0.8749, 0.0418], ["Ge", 0.8782, 0.6342, 0.0371], ["Ge", 0.0121, 0.2417, 0.0067], ["Ge", 0.2214, 0.0282, 0.9941], ["Ge", 0.0371, 0.7385, 0.9941], ["Ge", 0.2427, 0.5215, 0.9988], ["Ge", 0.5437, 0.2264, 0.0061], ["Ge", 0.7491, 0.0088, 0.0035], ["Ge", 0.5003, 0.7364, 0.9987], ["Ge", 0.7265, 0.5366, 0.9911], ["O", 0.2294, 0.6967, 0.485], ["O", 0.3752, 0.2519, 0.8092], ["O", 0.5936, 0.6178, 0.9798], ["O", 0.7161, 0.0415, 0.892], ["O", 0.9137, 0.8736, 0.8405], ["Sc", 0.3432, 0.9192, 0.7357], ["O", 0.2352, 0.1837, 0.5039], ["O", 0.4465, 0.4887, 0.5677], ["O", 0.7549, 0.9836, 0.7301], ["O", 0.5406, 0.0011, 0.493], ["O", 0.5115, 0.8548, 0.7323], ["Sc", 0.5439, 0.1932, 0.6188], ["O", 0.6917, 0.9655, 0.8122], ["Sc", 0.9669, 0.3126, 0.6714], ["O", 0.718, 0.7342, 0.4972], ["O", 0.61, 0.3946, 0.7156], ["Sc", 0.0792, 0.9544, 0.8395], ["O", 0.8823, 0.2369, 0.7213], ["O", 0.0081, 0.1483, 0.5434], ["Sc", 0.3784, 0.0928, 0.8446], ["O", 0.5155, 0.5429, 0.8011], ["O", 0.1734, 0.7068, 0.5636], ["O", 0.1114, 0.6837, 0.6617], ["Sc", 0.3178, 0.8521, 0.9028], ["Sc", 0.4362, 0.5913, 0.9175], ["O", 0.3209, 0.8566, 0.6768], ["Sc", 0.7272, 0.9783, 0.6696], ["O", 0.8706, 0.8787, 0.4585], ["O", 0.2508, 0.9909, 0.9421], ["O", 0.9298, 0.3193, 0.9705], ["O", 0.317, 0.7698, 0.7757], ["O", 0.8371, 0.9389, 0.968], ["Sc", 0.4203, 0.1896, 0.7542], ["Sc", 0.8566, 0.9565, 0.7854], ["O", 0.1725, 0.8205, 0.8647], ["Al", 0.0346, 0.5777, 0.6932], ["Sc", 0.4539, 0.4526, 0.6897], ["Sc", 0.4862, 0.7024, 0.7681], ["O", 0.4408, 0.838, 0.5573], ["O", 0.4196, 0.0265, 0.7836], ["O", 0.3217, 0.6701, 0.8804], ["Sc", 0.4227, 0.8919, 0.6237], ["Sc", 0.2782, 0.8251, 0.5328], ["O", 0.4867, 0.2288, 0.5531], ["O", 0.7198, 0.9949, 0.5476], ["O", 0.1376, 0.6224, 0.9751], ["O", 0.2222, 0.2821, 0.8961], ["O", 0.1596, 0.4796, 0.5773], ["Sc", 0.6226, 0.1317, 0.5262], ["Al", 0.749, 0.6432, 0.8979], ["O", 0.3267, 0.0991, 0.7094], ["Sc", 0.0686, 0.6085, 0.6077], ["O", 0.346, 0.3426, 0.7246], ["O", 0.0391, 0.0101, 0.7797], ["Sc", 0.7062, 0.2426, 0.711], ["Sc", 0.8971, 0.3826, 0.9158], ["O", 0.717, 0.7987, 0.902], ["O", 0.5624, 0.5173, 0.4835], ["O", 0.1324, 0.5431, 0.7321], ["Sc", 0.1878, 0.3999, 0.7554], ["O", 0.849, 0.3997, 0.4652], ["O", 0.1217, 0.2755, 0.704], ["O", 0.6071, 0.5664, 0.6514], ["O", 0.9402, 0.2479, 0.6121], ["O", 0.8706, 0.7809, 0.7668], ["Sc", 0.5986, 0.9907, 0.7635], ["O", 0.5719, 0.7608, 0.8199], ["Sc", 0.8595, 0.1004, 0.58], ["Sc", 0.8109, 0.7965, 0.6105], ["O", 0.7727, 0.7884, 0.6719], ["Sc", 0.6182, 0.8968, 0.8634], ["Sc", 0.7225, 0.5113, 0.6936], ["Sc", 0.8789, 0.8776, 0.9105], ["Sc", 0.1183, 0.3728, 0.8561], ["Al", 0.1238, 0.0753, 0.518], ["O", 0.6649, 0.2647, 0.4897], ["O", 0.9872, 0.0274, 0.8915], ["O", 0.0785, 0.983, 0.4797], ["Al", 0.8068, 0.7264, 0.7224], ["O", 0.018, 0.4741, 0.6518], ["O", 0.6454, 0.118, 0.9812], ["O", 0.1145, 0.144, 0.9776], ["O", 0.4301, 0.4396, 0.8825], ["O", 0.4701, 0.185, 0.8873], ["O", 0.2093, 0.0648, 0.8583], ["Sc", 0.9029, 0.701, 0.8238], ["O", 0.9778, 0.5832, 0.4934], ["O", 0.996, 0.2576, 0.8822], ["O", 0.3785, 0.378, 0.4728], ["O", 0.0824, 0.3127, 0.7958], ["O", 0.0653, 0.6426, 0.8323], ["O", 0.4203, 0.0705, 0.6105], ["O", 0.5898, 0.1637, 0.7484], ["Sc", 0.8549, 0.1431, 0.8682], ["Sc", 0.0619, 0.3209, 0.5654], ["Sc", 0.7974, 0.3651, 0.598], ["O", 0.0393, 0.4835, 0.8963], ["O", 0.2267, 0.9936, 0.549], ["O", 0.4315, 0.6248, 0.7114], ["Sc", 0.1449, 0.5748, 0.5197], ["O", 0.9109, 0.6731, 0.5839], ["O", 0.3112, 0.5076, 0.6525], ["Sc", 0.3162, 0.4182, 0.6015], ["O", 0.761, 0.2771, 0.8966], ["O", 0.2263, 0.2547, 0.5981], ["O", 0.7127, 0.2161, 0.5787], ["O", 0.4385, 0.7108, 0.6311], ["Sc", 0.1238, 0.1354, 0.908], ["O", 0.5789, 0.8992, 0.6494], ["O", 0.6645, 0.663, 0.7293], ["O", 0.7621, 0.5996, 0.8407], ["O", 0.7837, 0.5292, 0.939], ["O", 0.9034, 0.6898, 0.8919], ["O", 0.849, 0.9699, 0.6209], ["O", 0.9218, 0.437, 0.5608], ["O", 0.3315, 0.4747, 0.957], ["O", 0.8854, 0.598, 0.7076], ["O", 0.6884, 0.4851, 0.563], ["Sc", 0.4087, 0.4188, 0.8234], ["Sc", 0.2346, 0.6776, 0.8234], ["Sc", 0.2746, 0.2332, 0.6768], ["O", 0.6622, 0.1435, 0.6614], ["Sc", 0.3794, 0.317, 0.9193], ["O", 0.5195, 0.2911, 0.9575], ["Sc", 0.5562, 0.4018, 0.5286], ["O", 0.4423, 0.9368, 0.8731], ["O", 0.1443, 0.3958, 0.5052], ["O", 0.2498, 0.4839, 0.8131], ["O", 0.3557, 0.8738, 0.4649], ["O", 0.4206, 0.7598, 0.9516], ["Al", 0.6093, 0.6177, 0.8358], ["Sc", 0.6163, 0.8549, 0.5325], ["Sc", 0.627, 0.178, 0.9159], ["Sc", 0.2949, 0.6773, 0.6732], ["Sc", 0.9937, 0.1827, 0.7681], ["Sc", 0.3259, 0.1412, 0.5641], ["O", 0.6695, 0.7434, 0.5795], ["O", 0.4333, 0.3107, 0.6442], ["O", 0.7902, 0.375, 0.6605], ["O", 0.5922, 0.6072, 0.8903], ["Sc", 0.07, 0.658, 0.8987], ["O", 0.867, 0.1382, 0.8073], ["Sc", 0.8331, 0.5794, 0.5376], ["Sc", 0.5508, 0.6129, 0.5947], ["Sc", 0.5659, 0.7389, 0.681], ["O", 0.0285, 0.7983, 0.9439]]}, "definitions": "The barrier for holes is the channel's valence edge less the insulator's, and that for electrons is the insulator's conduction edge less the channel's. By our own rule, the glass's valence edge passes over one filled level for every 20 anions, which in oxides usually puts it 0.2 to 0.7 eV under the highest, and with nitrogen can put it further. Its conduction edge passes over up to as many empty levels that are spread over fewer than ten atoms.", "run_times": ["r²SCAN and HSE06 on the channel's crystal in our DFT code (8 atoms): 44 s on 16 vCPUs (Intel Xeon).", "melt, quench and vibrations of the glass with PET-MAD, 6 runs (105 atoms): 1,690 to 1,758 s each on 4 vCPUs (AMD EPYC).", "r²SCAN relaxation of the glass in our DFT code, 6 runs (105 atoms): 90 to 302 s each on 16 vCPUs (AMD EPYC, Intel Xeon).", "levels of the glass in our DFT code, once with HSE06 and twice with dielectric-dependent PBE0, 6 runs (105 atoms): 228 to 776 s each on 16 vCPUs (AMD EPYC, Intel Xeon).", "melt and quench of the insulator on the channel with PET-MAD, 10 runs (234 atoms): 548 to 1,696 s each on 16 vCPUs (AMD EPYC, Intel Xeon).", "r²SCAN relaxation of the stack in our DFT code, 10 runs (234 atoms): 271 to 875 s each on 16 vCPUs (AMD EPYC, Intel Xeon)."]}